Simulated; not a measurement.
{"property": "XPS core-level shifts at a defect", "host": "fluorite CaF₂", "formula": "CaF2", "space_group": "Fm-3m", "defect": "O on a site of F next to an interstitial F", "symbol": "O_F–F_i(0)", "charge": 0, "series": ["Core-level shifts of the host's atoms around a guest on a site of F next to an interstitial F in fluorite CaF₂"], "method": "Every value is calculated by DFT, and not measured, in the plane-wave PAW program VASP 6.6.1. The cell has 120 sites, on a lattice from r²SCAN in our DFT code, with one mean-value k-point, a cutoff of 410 eV and the PAW files Ca_sv, F and O. The start is the lowest state of this charge in an earlier search of many sites, shapes and spins, in r²SCAN and HSE06. Its relaxation is in the meta-GGA r²SCAN, as a closed shell. That state's bonds, charges and core levels are used to choose at most three atoms, within 5.5 Å of the defect. On that structure, r²SCAN, the screened hybrid HSE06 and the GGA PBEsol give each one's binding energy as the difference of two total energies (ΔSCF), without and with a whole core hole. Its electron leaves the cell, the valence electrons relax, and the atoms and the other core electrons are held. The hole has no spin, and there is no spin–orbit coupling. Such an energy holds a constant of the PAW file, so only its shift is given, from a reference in the same supercell. Our own code aligns each cell with the perfect one by its far atoms' core levels, and takes out the potential of a charged defect's images, as Kumagai and Oba's point charges (Phys. Rev. B 89, 195205) in the crystal's calculated static permittivity. Bader charges are from critic2, with the smooth valence density summed in the whole density's basins, so they can differ from all-electron ones. The warm-ups start from neutral atoms' density, which in a charged cell draws a harmless warning from VASP's mixer (BRMIX).", "definitions": "A positive shift is to a higher binding energy. It's that between two peaks of one sample, with one Fermi level, in the limit of few defects. A defect that moves the Fermi level also moves all the peaks together, which isn't counted. A charged defect's own potential is counted, with no screening by free carriers or by a nearby defect of the other sign. The initial-state part is from the Kohn–Sham core level in the ground state, and the screening part is the rest, which is negative where the electrons screen the hole better than at the reference. The final state is the one that an SCF with a closed shell reached, and there are no satellites, widths or intensities. Few atoms lie beside a dilute defect, so a shift doesn't show that its peak could be seen. A small v is a vacancy.", "lab_check": "This method missed its lab check, whose mark was a mean miss of 25%. On 36 shifts of a host's atom with one or two known bonds changed, r²SCAN's mean miss was 0.63 eV, or 56% of the measured shifts' mean size (59% in HSE06 and 52% in PBEsol). Of the 34 that were measured at 0.3 eV or more, it gave 33 the right sign and 1 almost no shift, but it gave the smaller shift of Si–H in silicon the wrong sign. All are lines of O, C, Si, Ge or As, so no metal's line was checked, and none was measured at a lone defect in a bulk crystal. They are of the same bond at a surface, at an interface or in a film, where its strain, screening and charge differ. Our shift was too large in 13 of the 14 where our defect was charged (mostly O–H), and too small in 15 of the 22 where it was neutral. On 6 shifts between two forms of a guest, mostly in heavily doped or implanted samples, r²SCAN's mean miss was 2.55 eV (89%), with every sign right. Most of that miss is from two shifts in SiO₂ between forms of opposite charge, which it made about 2.5 times too large.", "known_error": "In our tests in r²SCAN, a cell about twice as large moved 35 shifts at 16 charged defects by a mean 0.02 eV (1.5% of their mean size) and at most 0.08, and 12 shifts at 6 neutral ones by a mean 0.04 eV (6%) and at most 0.15, at a deep defect in silicon. A cutoff of 600 eV with harder PAW files for the light elements moved 20 shifts by a mean 0.01 eV (0.7%). Like atoms' core levels in the perfect cells differ by up to 0.04 eV, and mostly by under 0.01, so a shift of under 0.1 eV means little. Searching 61 defects again, with three times the random moves, found a lower state at 7 of their 183 stable charges (4%).", "notes": ["In the search for starts, another spin was too close to this closed shell to tell which is lower."], "lines": [{"line": "O 1s", "atom": "O1", "which": "the defect's own O", "neighbours_in_r²SCAN": "1 F at 1.48 Å and 4 Ca at 2.38 to 2.67 Å", "Bader_charge_in_r²SCAN_e": -0.54, "against": "the line of O_F(-1) in the same crystal", "no_value": {"r²SCAN": "With the core hole, the electrons didn't pass our tests of convergence."}}, {"line": "F 1s", "atom": "F2", "which": "part of the defect itself, on no site of F's own or sharing one", "neighbours_in_r²SCAN": "1 O at 1.48 Å and 3 Ca at 2.46 to 2.47 Å", "Bader_charge_in_r²SCAN_e": -0.32, "against": "the line of F in the perfect crystal", "note": "With the hole the lowest empty level lies only 0.08 eV in r²SCAN and 0.05 eV in PBEsol above the highest filled one, at this k-point, and the far atoms feel only part of the charge that they do of a hole in the perfect crystal (67% in r²SCAN and 59% in PBEsol). So some charge may have fallen towards that hole, or another final state may lie close by, and this shift is less sure.", "shift_eV": {"r²SCAN": 2.38, "HSE06": 2.59, "PBEsol": 2.29}, "agreement_between_methods": "The three methods agree on the sign. They span 0.30 eV, or 12% of their mean size.", "parts_in_r²SCAN_eV": {"initial_state": 3.33, "screening": -0.95}, "alignment_and_images_included_in_r²SCAN_eV": 0.05, "reference_sites_in_r²SCAN": [{"neighbours": "4 Ca at 2.35 Å", "Bader_charge_e": -0.85}]}, {"line": "Ca 2p", "atom": "Ca9", "which": "the Ca whose bonds the defect changes most, or one of several such, which is on or near a site of its own, 2.7 Å from the nearest part of the defect", "neighbours_in_r²SCAN": "7 F at 2.29 to 2.34 Å and 1 O at 2.67 Å", "Bader_charge_in_r²SCAN_e": 1.69, "against": "the line of Ca in the perfect crystal", "shift_eV": {"r²SCAN": 0.22, "HSE06": 0.24, "PBEsol": 0.2}, "agreement_between_methods": "The three methods agree on the sign. They span 0.04 eV, or 18% of their mean size.", "parts_in_r²SCAN_eV": {"initial_state": 0.26, "screening": -0.04}, "alignment_and_images_included_in_r²SCAN_eV": 0.05, "reference_sites_in_r²SCAN": [{"neighbours": "8 F at 2.35 Å", "Bader_charge_e": 1.69}]}], "structure_in_r²SCAN": {"shape": "One O lies on a 4-fold site of F, with 1 F at 1.48 Å and 4 Ca at 2.38 to 2.67 Å. One F lies between the sites, with 1 O at 1.48 Å, 7 F at 2.39 to 2.95 Å and 3 Ca at 2.46 to 2.47 Å. Those two atoms are 1.48 Å apart.", "largest_force_eV_per_Å": 0.01, "triplet_above_the_closed_shell_at_this_structure_and_k_point_eV": 2.67, "nearest_and_most_shifted_atoms": {"columns": "atom, x, y and z (Å from the defect's middle), Bader charge (e), and initial-state shift (eV; Ca 2p, F 1s and O 1s) from its own site in the perfect crystal, or for one of the defect's own atoms from its reference", "rows": ["O1 -0.428 0.429 0.429 -0.54 +5.63", "F2 0.428 -0.429 -0.429 -0.32 +3.33", "Ca3 -1.961 -0.854 -0.854 +1.68 +0.04", "Ca4 0.858 1.963 -0.852 +1.68 +0.03", "Ca5 0.857 -0.854 1.965 +1.68 +0.03", "F6 -0.624 0.626 -2.292 -0.84 -0.27", "F7 -0.622 -2.293 0.629 -0.84 -0.27", "F8 2.296 0.623 0.624 -0.84 -0.28", "Ca9 -1.969 1.974 1.976 +1.69 +0.26", "F10 -0.584 -2.183 -2.181 -0.84 -0.01", "F11 2.191 0.596 -2.184 -0.84 +0.00", "F12 2.192 -2.184 0.597 -0.84 +0.00", "F13 -0.569 3.206 0.573 -0.85 +0.10", "F14 -3.206 0.571 0.572 -0.85 +0.11", "F15 -0.568 0.572 3.209 -0.85 +0.10", "F16 2.144 -2.130 -2.127 -0.84 -0.03", "Ca17 3.547 1.939 1.940 +1.69 -0.16", "Ca18 -1.932 -3.551 1.941 +1.69 -0.13", "F19 -3.287 3.300 3.303 -0.84 +0.15"]}, "references": {"O_F(-1)": "One O lies on a 4-fold site of F, with 4 Ca at 2.22 Å and 6 F at 2.83 Å."}, "primitive_cell_Å": ["2.7193 -2.7193 0.0000", "-2.7193 0.0000 -2.7193", "2.7193 2.7193 0.0000"], "supercell_matrix": [[-4, -3, -1], [-2, 2, 1], [-2, -3, -4]], "nearest_image_Å": 12.8}, "run_times": ["r²SCAN relaxation in VASP, with core levels and a triplet's single point, 2 runs (120 to 121 atoms): 764 to 769 s each on 16 vCPUs (Intel Xeon).", "r²SCAN relaxation of the perfect cell in VASP, with core levels (120 atoms): 213 s on 16 vCPUs (AMD EPYC).", "r²SCAN single point in VASP, and its Bader charges in critic2, 3 runs (120 to 121 atoms): 142 to 226 s each on 16 vCPUs (AMD EPYC, Intel Xeon).", "r²SCAN single points without a core hole and with each, in VASP, from a semilocal warm-up, 4 runs (120 to 121 atoms): 387 to 2,155 s each on 16 vCPUs (AMD EPYC, Intel Xeon).", "HSE06 single point without a core hole, in VASP, from a semilocal warm-up, 2 runs (120 to 121 atoms): 628 to 981 s each on 16 vCPUs (AMD EPYC).", "HSE06 single point with a core hole, in VASP, from a semilocal warm-up, 4 runs (120 to 121 atoms): 547 to 1,327 s each on 16 vCPUs (AMD EPYC, Intel Xeon).", "PBEsol single points without a core hole and with each, in VASP, from a semilocal warm-up, 3 runs (120 to 121 atoms): 162 to 1,912 s each on 16 vCPUs (AMD EPYC, Intel Xeon).", "PBEsol single point without a core hole, in VASP, from a semilocal warm-up (120 atoms): 163 s on 16 vCPUs (AMD EPYC)."]}